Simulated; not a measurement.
{"formula": "C20H30Cl2MnN8O4", "space_group": "P-1", "property": "electric field gradients and quadrupole couplings", "method": {"name": "r²SCAN+rVV10", "program": "dft", "known_error": "In our tests on 74 crystals, none a known magnet or with a U, 83 quadrupole couplings lay typically 10% from the measured ones, but small ones can be far off, and in four salts with nearly degenerate d orbitals Fe's Mössbauer splittings were mostly 1.6 to 3 times too large."}, "notes": ["The gradients are for atoms at rest. Vzz is the tensor's principal value of largest size. A coupling is the size of eQVzz/h, for the isotope's tabulated quadrupole moment Q (Stone, IAEA, INDC(NDS)-0833, 2021). A site's number counts its element's sites in the structure's order.", "The gradients are those of the magnetic state, whose order, uneven filling of the orbitals or slight distortion can give a site a gradient or an asymmetry that the structure's symmetry forbids. Where it makes a site's atoms differ, the largest is given. An NQR line leaves out the hyperfine field of that order, which would split it.", "Our tests had no ²H, and no ¹⁴N in a molecule. Where water or a CH₃, NH₃ or NH₄ group turns, a measured coupling is an average, and can be far smaller.", "The remaining notes are on the crystal's structure and ground state.", "Without a U, the gap in r²SCAN+rVV10 of a compound with moments on an open d shell can be several times too narrow.", "r²SCAN+rVV10 can choose the wrong magnetic order, or give one to a crystal that really has none."], "caution": "Some of these results are doubtful; see the notes after them.", "structure": {"cell": {"a": 7.409, "b": 8.881, "c": 9.701, "alpha": 75.44, "beta": 86.16, "gamma": 86.64}, "sites": [["Mn", "1a", 0, 0, 0], ["C", "2i", 0.0151, 0.672, 0.7302], ["C", "2i", 0.0653, 0.4849, 0.1985], ["C", "2i", 0.1212, 0.2186, 0.3595], ["C", "2i", 0.2042, 0.6581, 0.6533], ["C", "2i", 0.237, 0.5153, 0.5956], ["C", "2i", 0.2411, 0.7204, 0.8718], ["C", "2i", 0.2541, 0.8046, 0.5384], ["C", "2i", 0.3331, 0.7676, 0.9778], ["C", "2i", 0.3737, 0.889, 0.1388], ["C", "2i", 0.4911, 0.2681, 0.9818], ["O", "2i", 0.0603, 0.2031, 0.0771], ["O", "2i", 0.492, 0.6117, 0.7678], ["N", "2i", 0.0644, 0.7402, 0.8487], ["N", "2i", 0.2508, 0.8667, 0.0548], ["N", "2i", 0.3253, 0.651, 0.7733], ["N", "2i", 0.47, 0.1909, 0.8799], ["H", "2i", 0.031, 0.4349, 0.867], ["H", "2i", 0.0757, 0.0998, 0.3899], ["H", "2i", 0.1089, 0.5406, 0.278], ["H", "2i", 0.1398, 0.2559, 0.4564], ["H", "2i", 0.1517, 0.5267, 0.5058], ["H", "2i", 0.1847, 0.4654, 0.1323], ["H", "2i", 0.1701, 0.8178, 0.4475], ["H", "2i", 0.2071, 0.4072, 0.6738], ["H", "2i", 0.2515, 0.2216, 0.2999], ["H", "2i", 0.2358, 0.9087, 0.5792], ["H", "2i", 0.3776, 0.5091, 0.5562], ["H", "2i", 0.3548, 0.9634, 0.2115], ["H", "2i", 0.3514, 0.1822, 0.8321], ["H", "2i", 0.396, 0.7913, 0.5033], ["H", "2i", 0.3842, 0.3385, 0.0177], ["Cl", "2i", 0.1296, 0.113, 0.7499]], "relaxed_in": "r²SCAN+rVV10", "starting_structure": "a measured one from the Crystallography Open Database"}, "values": {"sites": {"Mn": {"Vzz_1e21_V_per_m2": -5.51, "asymmetry": 0.45, "isotope": "55Mn", "quadrupole_coupling_size_MHz": 44.0, "highest_NQR_line_MHz": 12.7}, "C1": {"Vzz_1e21_V_per_m2": 3.35, "asymmetry": 0.27}, "C2": {"Vzz_1e21_V_per_m2": 1.05, "asymmetry": 0.21}, "C3": {"Vzz_1e21_V_per_m2": 1.26, "asymmetry": 0.21}, "C4": {"Vzz_1e21_V_per_m2": 3.21, "asymmetry": 0.28}, "C5": {"Vzz_1e21_V_per_m2": 1.08, "asymmetry": 0.63}, "C6": {"Vzz_1e21_V_per_m2": 1.11, "asymmetry": 0.73}, "C7": {"Vzz_1e21_V_per_m2": 1.23, "asymmetry": 0.17}, "C8": {"Vzz_1e21_V_per_m2": 1.07, "asymmetry": 0.78}, "C9": {"Vzz_1e21_V_per_m2": -2.01, "asymmetry": 0.14}, "C10": {"Vzz_1e21_V_per_m2": -2.44, "asymmetry": 0.03}, "O1": {"Vzz_1e21_V_per_m2": 24.0, "asymmetry": 0.46, "isotope": "17O", "quadrupole_coupling_size_MHz": 14.9, "highest_NQR_line_MHz": 4.3}, "O2": {"Vzz_1e21_V_per_m2": 21.6, "asymmetry": 0.9, "isotope": "17O", "quadrupole_coupling_size_MHz": 13.4, "highest_NQR_line_MHz": 3.6}, "N1": {"Vzz_1e21_V_per_m2": -5.74, "asymmetry": 0.97, "isotope": "14N", "quadrupole_coupling_size_MHz": 2.84, "highest_NQR_line_MHz": 2.81}, "N2": {"Vzz_1e21_V_per_m2": -6.22, "asymmetry": 0.43, "isotope": "14N", "quadrupole_coupling_size_MHz": 3.07, "highest_NQR_line_MHz": 2.63}, "N3": {"Vzz_1e21_V_per_m2": -5.56, "asymmetry": 0.78, "isotope": "14N", "quadrupole_coupling_size_MHz": 2.75, "highest_NQR_line_MHz": 2.6}, "N4": {"Vzz_1e21_V_per_m2": -3.13, "asymmetry": 0.87, "isotope": "14N", "quadrupole_coupling_size_MHz": 1.55, "highest_NQR_line_MHz": 1.49}, "H1": {"Vzz_1e21_V_per_m2": 2.73, "asymmetry": 0.03, "isotope": "2H", "quadrupole_coupling_size_MHz": 0.189, "highest_NQR_line_MHz": 0.143}, "H2": {"Vzz_1e21_V_per_m2": 2.8, "asymmetry": 0.04, "isotope": "2H", "quadrupole_coupling_size_MHz": 0.193, "highest_NQR_line_MHz": 0.147}, "H3": {"Vzz_1e21_V_per_m2": 2.84, "asymmetry": 0.04, "isotope": "2H", "quadrupole_coupling_size_MHz": 0.196, "highest_NQR_line_MHz": 0.149}, "H4": {"Vzz_1e21_V_per_m2": 2.77, "asymmetry": 0.04, "isotope": "2H", "quadrupole_coupling_size_MHz": 0.191, "highest_NQR_line_MHz": 0.145}, "H5": {"Vzz_1e21_V_per_m2": 2.84, "asymmetry": 0.03, "isotope": "2H", "quadrupole_coupling_size_MHz": 0.196, "highest_NQR_line_MHz": 0.149}, "H6": {"Vzz_1e21_V_per_m2": 2.84, "asymmetry": 0.04, "isotope": "2H", "quadrupole_coupling_size_MHz": 0.196, "highest_NQR_line_MHz": 0.149}, "H7": {"Vzz_1e21_V_per_m2": 2.71, "asymmetry": 0.04, "isotope": "2H", "quadrupole_coupling_size_MHz": 0.187, "highest_NQR_line_MHz": 0.142}, "H8": {"Vzz_1e21_V_per_m2": 2.74, "asymmetry": 0.03, "isotope": "2H", "quadrupole_coupling_size_MHz": 0.19, "highest_NQR_line_MHz": 0.144}, "H9": {"Vzz_1e21_V_per_m2": 2.77, "asymmetry": 0.05, "isotope": "2H", "quadrupole_coupling_size_MHz": 0.192, "highest_NQR_line_MHz": 0.146}, "H10": {"Vzz_1e21_V_per_m2": 2.67, "asymmetry": 0.04, "isotope": "2H", "quadrupole_coupling_size_MHz": 0.185, "highest_NQR_line_MHz": 0.14}, "H11": {"Vzz_1e21_V_per_m2": 2.86, "asymmetry": 0.04, "isotope": "2H", "quadrupole_coupling_size_MHz": 0.197, "highest_NQR_line_MHz": 0.15}, "H12": {"Vzz_1e21_V_per_m2": 2.91, "asymmetry": 0.09, "isotope": "2H", "quadrupole_coupling_size_MHz": 0.201, "highest_NQR_line_MHz": 0.156}, "H13": {"Vzz_1e21_V_per_m2": 2.63, "asymmetry": 0.15, "isotope": "2H", "quadrupole_coupling_size_MHz": 0.181, "highest_NQR_line_MHz": 0.143}, "H14": {"Vzz_1e21_V_per_m2": 2.77, "asymmetry": 0.04, "isotope": "2H", "quadrupole_coupling_size_MHz": 0.191, "highest_NQR_line_MHz": 0.145}, "H15": {"Vzz_1e21_V_per_m2": 3.03, "asymmetry": 0.07, "isotope": "2H", "quadrupole_coupling_size_MHz": 0.209, "highest_NQR_line_MHz": 0.161}, "Cl": {"Vzz_1e21_V_per_m2": -3.9, "asymmetry": 0.74, "Vzz_axis": "at 87° to the line to its nearest atom, an H", "isotope": "35Cl", "quadrupole_coupling_size_MHz": 7.71, "highest_NQR_line_MHz": 4.19}}}, "ground_state": {"method": "r²SCAN+rVV10", "program": "dft", "energy_above_hull_meV_per_atom": 276, "magnetic_order": "antiferromagnetic"}, "notes_on_the_results": {"notes": ["By Löwdin's projections, Cl's p orbital along the axis of Vzz holds 1.95 electrons, and the two across it 1.87 each on average. These counts move charge from anions to cations, so they compare only between sites with like neighbours, and to about 0.03 electron. In our tests an imbalance of under 0.2 electron followed the gradient poorly.", "Where the asymmetry is near 1, Vzz's sign and axis say little.", "The remaining notes are on the crystal's structure and ground state.", "The spins lie 7.4 Å or more apart and hardly couple, so they would be paramagnetic at all but the lowest temperatures."]}, "run_times": {"this_property": ["r²SCAN+rVV10 single point with electric field gradients (130 atoms, 36 k-points, spin-polarised): 6.8 min on 16 vCPUs (AMD EPYC).", "r²SCAN+rVV10 single point (130 atoms, 36 k-points, spin-polarised): 5.8 min on 16 vCPUs (AMD EPYC).", "Together these used 3.4 vCPU-hours."]}}